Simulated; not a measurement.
{"formula": "FeS2", "space_group": "Pa-3", "property": "sound speeds, the Debye temperature, and rough estimates of the thermal conductivity", "method": {"name": "Christoffel's equation for sound, starting from the crystal as relaxed in revPBE", "program": "dft", "run_in": "revPBE", "by_quantity": ["Debye temperature, longitudinal speed of sound, transverse speed of sound: revPBE, from the elastic constants"], "in_general": "The elastic constants, from strained cells in the ground state's own method, give the speeds and the Debye temperature. Cahill's model gives the conductivity of a glass, and Slack's formula a rough one for the crystal, with no scattering calculated and the anharmonicity guessed from Poisson's ratio. In our test on 51 measured crystals, with r²SCAN's elastic constants, Slack's was typically off by a factor of 2.6, either way. The ground state's own program gives the stresses. Our own scripts fit the elastic constants to them, and apply the published formulas."}, "values": {"longitudinal_sound_speed_of_a_polycrystal_in_km/s": 8.03, "shear_sound_speed_of_a_polycrystal_in_km/s": 5.12, "Debye_mean_of_the_sound_speeds_in_km/s": 5.6, "highest_sound_speed_in_any_direction_in_km/s": 8.71, "lowest_sound_speed_in_any_direction_in_km/s": 4.66, "acoustic_impedance_of_a_polycrystal_in_MRayl": 39.9, "Debye_temperature_from_the_elastic_constants_in_K": 702, "least_lattice_thermal_conductivity_at_300_K_by_Cahill's_model_in_W/(m_K)": 1.37, "lattice_thermal_conductivity_at_300_K_by_Slack's_formula_in_W/(m_K)": 54.2}, "structure": {"cell": {"a": 5.434}, "sites": [["Fe", "4a", 0, 0, 0], ["S", "8c", 0.383, 0.383, 0.383]], "relaxed_in": "revPBE", "starting_structure": "a measured one from the Crystallography Open Database"}, "notes_on_the_results": {"notes": ["Sound, from the elastic constants by the DFT code's revPBE: in a polycrystal 8.03 km/s lengthwise and 5.12 in shear, from a bulk modulus of 147 GPa, a shear modulus of 130 GPa and a density of 4.97 g/cm³. Its acoustic impedance is 39.9 MRayl.", "The three waves' speeds in km/s are 8.71, 4.66 and 4.66 along a. Over all directions they range from 4.66 to 8.71.", "Debye temperature: 702 K, from a mean speed of 5.60 km/s, which is over the single crystal's directions and weights the slowest waves most.", "Cahill's model gives 1.37 W/(m K) at 300 K for the conductivity that its lattice would have as a glass, which is roughly the least that it could have.", "Slack's formula gives 54 W/(m K) at 300 K, for 12 atoms in the primitive cell and a Grüneisen parameter of 1.14, which is only guessed from Poisson's ratio, 0.16. No scattering of phonons was calculated."]}, "run_times": {"this_calculation": ["revPBE relaxation in a fixed cell for the elastic constants, 2 runs (12 atoms, 13×13×13 k-mesh, 3 steps): 73 to 75 s each on 16 vCPUs (Intel Xeon)."]}}